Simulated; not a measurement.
{"formula": "AgBi2InS5", "space_group": "Cmc2_1", "property": "self-trapping of a carrier as a small polaron", "of": {"carrier": "hole"}, "method": {"name": "r²SCAN supercell at one k-point, searched from several distortions in PBEsol, with the carrier's self-interaction avoided by taking its energy from an orbital of the distorted, neutral cell and its forces from a run with a twentieth of it", "program": "VASP 6.6.1, with our DFT code for the permittivities", "known_error": "In 34 cases in oxides and halides, of which only three were free holes, it agreed with measurement on whether a carrier traps itself."}, "notes": ["Only a few of the crystal's bonds and sites were distorted, so a trap elsewhere isn't ruled out.", "The values leave out spin–orbit coupling.", "The remaining notes are on the crystal's structure and ground state.", "r²SCAN puts Cu's and Ag's filled d levels too high, so such a compound's gap is typically 0.6 to 1.1 eV too narrow, and can close.", "With spin–orbit coupling a gap in r²SCAN is usually too narrow, so it needn't be nearer the real one than the gap without."], "structure": {"cell": {"a": 3.923, "b": 17.691, "c": 12.714}, "sites": [["Ag", "4a", 0, 0.0124, 0], ["Bi", "4a", 0, 0.347, 0.2778], ["Bi", "4a", 0, 0.4047, 0.7338], ["In", "4a", 0, 0.2937, 0.9828], ["S", "4a", 0, 0.0033, 0.6972], ["S", "4a", 0, 0.1453, 0.924], ["S", "4a", 0, 0.2064, 0.329], ["S", "4a", 0, 0.2192, 0.6136], ["S", "4a", 0, 0.4347, 0.9328]], "relaxed_in": "r²SCAN", "starting_structure": "a calculated one from the Alexandria database"}, "values": {"trapping_energy_eV": 0.0}, "ground_state": {"method": "r²SCAN", "program": "our DFT code", "energy_above_hull_meV_per_atom": 46, "magnetic_order": "none"}, "notes_on_the_results": {"notes": ["The supercell has 54 atoms, and its images lie 10.6 Å apart. In that cell, at one mean-value k-point, away from Γ, VASP relaxed seven starting distortions with PBEsol, in which none bound the hole, and then the likeliest of them with r²SCAN. In r²SCAN, at that k-point, the undistorted cell's highest filled orbital is 60% on S and 38% on Ag, counting only what lies within spheres about the atoms.", "No self-trapped hole was found. From the likeliest starting structure it spread too far to count as localised in both functionals, even when the forces that it exerts on the atoms were artificially increased. So the trapping energy is given as 0. A large polaron, wider than the cell, isn't ruled out.", "A starting distortion around a single atom was calculated for S, Ag and Bi, and for no other element. A lower state may have been missed, since the starting structures covered three of the five sites of S."]}, "run_times": {"this_property": ["Our DFT code, r²SCAN single point (18 atoms, 24 k-points): 15 s on 4 vCPUs (AMD EPYC).", "Our DFT code, r²SCAN DFPT Γ-point phonons, permittivity and Born charges with their ground state (18 atoms, 81 k-points, further k-points of its own for the field's response): 2.9 min on 16 vCPUs (AMD EPYC).", "Our DFT code, r²SCAN DFPT Γ-point phonons with their ground state (18 atoms, 240 k-points): 4.5 min on 16 vCPUs (AMD EPYC).", "pydefect, finite-size charge corrections: 3 s on 4 vCPUs (AMD EPYC)."]}}